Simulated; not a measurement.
{"formula": "RbEu(SO4)2", "space_group": "C2/c", "property": "magnetic ground state among collinear orders", "method": {"name": "r²SCAN", "program": "dft", "known_error": "On compounds whose moments are Eu's in our tests, it told rightly whether a magnet has a net moment or is an antiferromagnet in 40 of 65, gave a net moment to 25 of the 51 antiferromagnets, and gave moments to all 6 that have no magnetic order. Its competing phases and elements may have used one too. Put on one zero, their energies agreed within 0.13 meV per atom in nine of ten, but about one magnetic run in fifty ended in another state."}, "notes": ["The moments are spins alone, and a site's is that within a sphere whose radius is about 0.4 of its atom's shortest bond.", "r²SCAN puts Eu's filled 4f levels too high, which narrows the gap of a compound of divalent Eu or closes it, and its volume can be 5% too small. It also binds trivalent Eu too weakly, by about 0.6 eV for each Eu atom beyond its usual error, in our test against measurement.", "Beside the open 4f shell of trivalent Ce, Eu or Yb, the gap in r²SCAN usually opens at the 4f levels, and was 4 to 8 times too narrow in our tests on five oxides."], "caution": "Some of these results are doubtful; see the notes after them.", "values": {"magnetic_order": "ferromagnetic", "kind_of_order_is_decided_in_this_method": false, "net_moment_μB_per_formula_unit": 6.0, "magnetisation_T": 0.41, "site_moments_μB": {"Eu": 6.02}, "list_of_orders": [{"order": "parallel spins", "energy_meV_per_magnetic_atom": 0}, {"order": "spins opposed in none of the Eu–Eu pairs at 5.14 Å, none at 5.40 Å, all at 7.26 Å and all at 7.42 Å", "energy_meV_per_magnetic_atom": 0.0}, {"order": "spins opposed in all of the Eu–Eu pairs at 5.14 Å, all at 5.40 Å, half at 7.26 Å and half at 7.42 Å", "energy_meV_per_magnetic_atom": 0.1}, {"order": "spins opposed in half of the Eu–Eu pairs at 5.14 Å, all at 5.40 Å, half at 7.26 Å and all at 7.42 Å", "energy_meV_per_magnetic_atom": 0.1}]}, "structure": {"cell": {"a": 13.48, "b": 5.395, "c": 9.569, "beta": 102.47}, "sites": [["Rb", "4c", 0.25, 0.25, 0], ["Eu", "4e", 0, 0.1733, 0.25], ["S", "8f", 0.0867, 0.2655, 0.612], ["O", "8f", 0.0221, 0.1959, 0.9092], ["O", "8f", 0.1061, 0.4928, 0.1848], ["O", "8f", 0.1169, 0.2792, 0.4724], ["O", "8f", 0.1443, 0.0654, 0.7017]], "relaxed_in": "r²SCAN", "starting_structure": "a calculated one from the Materials Project"}, "ground_state": {"method": "r²SCAN", "program": "dft", "energy_above_hull_meV_per_atom": 0}, "notes_on_the_results": {"notes": ["By their coarse meshes of k-points, the list's energies can be several meV off.", "The lowest orders that were compared lie within 1 meV per magnetic atom of each other, so in this method the crystal would order only below about 10 K, if at all, unless other pairs of spins couple more strongly.", "Learned potentials relaxed some other structures of this formula and put them higher, and DFT didn't calculate them, so one may still be lower.", "Its Eu has a moment of about 6 μB, which marks it as trivalent, or nearly so. The real trivalent ion has no moment in its ground state, since its orbital moment, which is left out here, cancels its spin. r²SCAN also puts its one empty majority-spin 4f level at or just above the Fermi level, which closes any real gap or makes it far too narrow.", "The magnetic order is undecided, since the lowest states are too close to rank with confidence. One of them has opposed spins and no net moment, and the values are for another.", "This is the lowest state found from ten collinear starts. The list's distances and energies, per Eu, are from rougher runs with fewer k-points, on the structure relaxed from parallel spins. With the full k-points, and relaxed only where that promised a gain, the best other state lies within 0.1 meV per Eu of it. In the rougher runs, an opposed order at +0.1 meV per Eu has a gap in r²SCAN that is 0.09 eV wider than parallel spins'. The list leaves out further states, from +0.1 up."]}}